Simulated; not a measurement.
{"formula": "BaTcO4", "space_group": "I4_1/a", "property": "effective masses", "method": {"name": "r²SCAN without spin–orbit coupling or phonons, as the bare bands' conductivity masses, averaged over each edge's carriers at 300 K", "program": "The DFT code and BoltzTraP2 26.3.1", "known_error": "We have no test on magnets or on bands as narrow as its holes', whose masses depend strongly on the functional, and whose real carriers often hop as small polarons."}, "notes": ["A carrier's mass is the harmonic mean over directions.", "The distance to the next band is the least at one k-point, among the states within 0.1 eV of the edge.", "The moments are held in their order, which a real crystal may have lost at 300 K. Another order, even of nearly the same energy, can halve or double a heavy mass.", "Values are capped at 50 mₑ. A heavier mass is only rough, and the interpolation's noise can make it far too light.", "Coordinates of k are in the reciprocal axes of the conventional cell.", "The remaining notes are on the crystal's structure and ground state.", "r²SCAN can choose the wrong magnetic order, or give one to a crystal that really has none."], "caution": "Some of these results are doubtful; see the notes after them.", "values": {"electron_mass_mₑ": 2.4, "electron_masses_by_direction_mₑ": {"in the ab plane": 1.8, "along c": 5.4}, "electron_density_of_states_mass_mₑ": 2.3, "effective_density_of_conduction_states_at_300_K_per_cm3": 8.5e+19, "conduction_bottom_at": "zone-boundary point k = (0, 0, 1)", "distance_to_the_next_conduction_band_of_its_spin_eV": 0.41, "hole_mass_mₑ": 6.3, "hole_masses_by_direction_mₑ": {"in the ab plane": 4.2, "along c": "over 50"}, "hole_density_of_states_mass_mₑ": 13, "effective_density_of_valence_states_at_300_K_per_cm3": 1.1e+21, "valence_top_at": "zone-boundary point k = (0.5, 0, 0.5)", "distance_to_the_next_valence_band_of_its_spin_eV": 2.97}, "structure": {"origin_choice": 2, "cell": {"a": 5.623, "c": 12.737}, "sites": [["Ba", "4a", 0, 0.25, 0.125], ["Tc", "4b", 0, 0.25, 0.625], ["O", "16f", 0.1167, 0.0076, 0.6968]], "relaxed_in": "r²SCAN", "starting_structure": "a calculated one from the Open Quantum Materials Database"}, "ground_state": {"method": "r²SCAN", "program": "dft", "energy_above_hull_meV_per_atom": 0, "magnetic_order": "antiferromagnetic"}, "notes_on_the_results": {"notes": ["Holes, whose edge lies at the zone-boundary point k = (0.5, 0, 0.5): 4.20 mₑ in the ab plane and 400 along c, with a harmonic mean of 6.26. Their density-of-states mass, with all bands and valleys, is 12.8 mₑ. At the edge's own wavevector, the next band of its spin lies 3.11 eV lower. Among the states within 0.1 eV of the edge, that vertical distance falls to about 2.97 eV.", "The gap of these bands, 0.26 eV, is well under HSE06's, 1.63, but HSE06 can overstate the gaps of such compounds, so either may be the nearer.", "The real crystal may be a metal, without these band edges.", "The remaining notes are on the crystal's structure and ground state.", "Without a U, the gap in r²SCAN of a compound with moments on an open d shell can be several times too narrow."]}, "run_times": {"this_property": ["r²SCAN single point with band energies, 5 runs (12 atoms, 200 k-points, spin-polarised): from 20 s (bands at 44 k-points) to 45 s (bands at 320 k-points) on 16 vCPUs, summing to 2.5 min.", "r²SCAN single point with band energies (12 atoms, 200 k-points, bands at 1 k-point, spin-polarised): 62 s on 4 vCPUs (Intel Xeon).", "BoltzTraP2, band interpolation and Boltzmann transport (12 atoms, 6 bands, 301 irreducible k-points): 6 s on 4 vCPUs (AMD EPYC).", "Together these used 44 vCPU-minutes."]}}